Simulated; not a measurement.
{"formula": "PdS2", "space_group": "Pbca", "property": "the band gap in LAK, TASK, mTASK or HLE17, semilocal stand-ins for a hybrid", "method": {"name": "a meta-GGA made for gaps, starting from the crystal as relaxed in r²SCAN+rVV10", "program": "VASP 6.6.1", "settings": {"functional": "TASK"}, "run_in": "TASK", "in_general": "Each meta-GGA is self-consistent on the ground state's structure and magnetic order, without spin–orbit coupling. In our tests against measured gaps, mean errors for s–p semiconductors and wide-gap insulators were: TASK +0.1 and −0.5 eV, mTASK +0.4 and +0.5, LAK −0.2 and −2.4, HLE17 −0.3 and −1.7, and r²SCAN −0.6 and −2.5. All were low for oxides with empty d shells, and TASK averaged −0.7 in oxides and fluorides. VASP gives the levels, and our own scripts find the band edges. Any check in GPAW calls Libxc through a wrapper of our own for LAK and HLE17, and makes some of its PAW files afresh."}, "structure": {"cell": {"a": 5.479, "b": 5.562, "c": 7.512}, "sites": [["Pd", "4a", 0, 0, 0], ["S", "8c", 0.1049, 0.1104, 0.4175]], "relaxed_in": "r²SCAN+rVV10", "starting_structure": "a measured one from the Crystallography Open Database"}, "values": {"band_gap_in_TASK_in_eV": 0.18, "excess_of_the_least_direct_gap_over_the_band_gap_in_TASK_in_eV": 0.97}, "notes_on_the_results": {"notes": ["Band gap in TASK, by VASP, on the structure that r²SCAN+rVV10 gave: 0.18 eV, indirect, from Γ to a point near k = (0.44, 0.46, 0). The least direct gap is 1.16 eV, at a point near k = (0.27, 0, 0). Here k is in the reciprocal axes of the conventional cell.", "Band gap in r²SCAN+rVV10 itself, by our DFT code in the ground state: 0.07 eV, indirect, from Γ to a point near k = (0.4, 0.46, 0)."]}, "run_times": {"this_calculation": ["VASP, TASK ground state and band-edge search (12 atoms, 90 k-points): 6.8 min on 16 vCPUs (AMD EPYC)."]}}